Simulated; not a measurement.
{"formula": "CsAgCl2", "space_group": "Cmcm", "property": "point defect", "of": {"defect": "Cs on Ag's site"}, "method": {"name": "HSE06 supercell at one k-point, with the atoms held where r²SCAN+rVV10 left them after a search in PBEsol, and corrected for its size", "program": "VASP 6.6.1, with our DFT code for the band gap and the permittivities, and pydefect 0.10.1 for the correction", "known_error": "This sort of defect wasn't checked systematically, but donors' levels deeper than 0.1 eV were 0.3 eV from measured ones on average, and anion vacancies' 0.5 eV; it binds localised holes less deeply than our study in r²SCAN, by up to 2 eV in the widest gaps."}, "notes": ["Charges from +2 to −2 were calculated, in a supercell of 48 atoms whose images lie 11.2 Å apart. There, at one mean-value k-point, away from Γ, VASP relaxed 16 defect structures with PBEsol, and then, with r²SCAN+rVV10, the best at each charge that the defect held. A relaxation stops, often at its first step in the second functional, once it is predicted to gain under 4 meV more in the first or 8 meV in the second, and that gain is counted. One that runs out of steps may have up to 50 meV left. The size correction (after Kumagai and Oba) uses a static permittivity of 6.0 to 9.3 by axis.", "An electron that might trap itself beside it wasn't sought.", "The remaining notes are on the crystal's structure and ground state.", "r²SCAN+rVV10 puts Cu's and Ag's filled d levels too high, so such a compound's gap is typically 1 to 2 eV too narrow, and can close."], "caution": "Some of these results are doubtful; see the notes after them.", "structure": {"cell": {"a": 4.348, "b": 19.109, "c": 5.576}, "sites": [["Cs", "4c", 0, 0.0838, 0.25], ["Ag", "4c", 0, 0.3007, 0.25], ["Cl", "4c", 0, 0.4325, 0.25], ["Cl", "4c", 0, 0.724, 0.25]], "relaxed_in": "r²SCAN+rVV10", "starting_structure": "a measured one from the Crystallography Open Database"}, "values": {"stable_charges": null, "transition_levels": null}, "ground_state": {"method": "r²SCAN+rVV10", "program": "our DFT code", "energy_above_hull_meV_per_atom": 0, "magnetic_order": "none"}, "notes_on_the_results": {"notes": ["VASP then ran HSE06 on two of the defect's structures and on the perfect cell, with the atoms held. Those are the states that were stable in r²SCAN or might become so, and the hybrid hasn't tested any other charge. The valence-band top is the perfect cell's highest level, moved by r²SCAN's step from its k-point to the true top, and the gap of 3.8 eV is HSE06's by our DFT code.", "Its levels in HSE06 aren't settled, since the study in r²SCAN, with self-interaction taken out, traps a hole on it, and the hybrid binds it less than that study does, and by under 0.6 eV if at all, on a structure from that study.", "Counting from the valence-band top, the study from r²SCAN+rVV10's energies, in the same gap, has (+1/0) at 0.68 eV. That study's energy at a charge of +1 isn't plain r²SCAN's, whose self-interaction tends to spread a carrier. The trapped hole's energy is taken from its orbital, as calculated in the same structure without that carrier.", "These further numbers aren't settled. By HSE06's own states, at +1 and 0, (+1/0) lies 0.03 eV above the valence-band top."]}, "run_times": {"this_property": ["Our DFT code, r²SCAN single point, 2 runs (8 atoms): 7 s (40 k-points) and 11 s (160 k-points) on 4 vCPUs (AMD EPYC).", "Our DFT code, r²SCAN single point with band energies, 4 runs (8 atoms, 40 k-points): from 6 s (bands at 10 k-points) to 14 s (bands at 76 k-points) on 4 vCPUs (AMD EPYC), summing to 37 s.", "Our DFT code, HSE06 single point with band energies (8 atoms, 48 k-points, bands at 1 k-point): 39 s on 16 vCPUs (Intel Xeon).", "Our DFT code, r²SCAN single point with band energies (8 atoms, 100 k-points, bands at 4 k-points): 12 s on 4 vCPUs (Intel Xeon).", "Our DFT code, r²SCAN DFPT Γ-point phonons, permittivity and Born charges with their ground state (8 atoms, 40 k-points, further k-points of its own for the field's response): 38 s on 16 vCPUs (Intel Xeon).", "pydefect, finite-size charge corrections, 22 runs: 2 to 6 s each on 4 vCPUs, summing to 71 s.", "Its runs, timed or not, include those on the perfect crystal, and the semilocal search for the defect's structures."]}}